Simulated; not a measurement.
{"property": "adsorption energy", "adsorbate": "WCl5", "adsorbate_name": "tungsten pentachloride", "adsorbate_formula": "Cl5W", "surface": "bare rutile SnO₂(110)", "series": ["Adsorption of compounds of W on bare rutile SnO₂(110), changing the ligands", "Adsorption of WCl5 on bare oxides, changing the oxide", "Adsorption of WCl5 on rutile SnO₂(110), changing how the surface is ended"], "definition": "The energy of the slab with one adsorbate, less those of the relaxed clean slab and the free adsorbate, so that a negative one means binding. It has no zero-point, thermal or spin–orbit term.", "method": "Plane-wave PAW DFT, with a dipole correction and Gaussian smearing of 0.01 eV, extrapolated to none. r²SCAN+rVV10 relaxed the slabs at a cutoff of 570 eV with the Γ point. rev-vdW-DF2, RPBE-D3 and HSE06-D3 are self-consistent single points on those structures, at 510 eV. D3 is the dftd3 library's, with zero damping for RPBE and Becke–Johnson damping for HSE06. The free adsorbate is in a box, at Γ. The DFT code's cutoffs are the middle of a smooth edge, and its single points have its search for lower electronic states. Its runs with the adsorbate are spin-polarised, with the total moment held. This state may have a partly filled band, so it and the clean slab also had single points with a Γ-centred 3×3 mesh, with a free moment, which ended at 0.7 μB. Those raise its energy in r²SCAN+rVV10 by 0.15 eV (6% of the first value), and give the values here. The structures were relaxed on the first mesh, from which the levels, moments and other properties come too. The lowest few structures were ranked again on the denser mesh, which gives the other relaxed structures' energies.", "slab": "The slab was cut from the bulk crystal, with 4 trilayers, of which the lowest 2 are held. Its back is bare and relaxed. Its cell has 96 O and 48 Sn, and one adsorbate on one side, which is 0.78 per nm².", "search": "The learned potential PET-MAD with D3 and another learned potential proposed poses from 208 starts and 48 further moves. DFT took a few steps in 13 trials, and went on to relax 4. The search was for the whole molecule, and didn't look for its reactions, whose products may lie much lower. Starts were put in contact, so a barrier may lie between the gas and a structure here.", "known_errors": "Against 25 measured energies of small molecules on bare MgO, TiO₂ and ZnO, r²SCAN+rVV10 passed our check. It missed them by 0.12 eV on average (20% of their mean), always binding too strongly, and changes between like cases by 0.08 eV (23%). The other methods' errors in the energies were 9% in rev-vdW-DF2, 17% in RPBE-D3, 24% in HSE06-D3 and 19% in ωB97M-V. None of those adsorbates had Cl or W, so this case counts as unchecked. In 76 adsorptions of molecules on silicon and, less often, its oxide and nitride, mostly weak ones, the mean differences from our values corrected to CCSD(T) were 8% (0.05 eV) for r²SCAN+rVV10, 10% for rev-vdW-DF2, 12% for ωB97M-V, 15% for RPBE-D3 and 17% for HSE06-D3. In 70 random cases, two searches that were at least as thorough as this one differed by over 0.05 eV in five (by up to 1.2 eV, or about 50%), and in a sixth only one of them found a minimum with the molecule whole. So a lower structure is missed in a few per cent or more. In 25 cases, 1.3 to 2 times the area moved the energy by 0.02 eV on average (1%), and 0.19 at most. In 27 cases on nine crystalline faces, a slab half as thick again moved it by 0.01 eV on average (1%) and 0.08 at most, but on rutile TiO₂(110) the thickness moved it by up to 0.3 eV (12%).", "notes": ["Binding on this face changes with the number of layers. On the bare slab, split water is bound about 0.1 eV (6%) more weakly than with five or six."], "doubts": ["Some of these results are doubtful; see the notes after them."], "why_null": {"HSE06-D3": "It was run only on the first mesh, which is too coarse for this state."}, "energy_from_the_free_adsorbate_on_the_first_mesh_which_is_too_coarse_eV": {"r²SCAN+rVV10": -2.54, "rev-vdW-DF2": -2.6, "RPBE-D3": -2.39, "HSE06-D3": -2.43}, "lower_product_from_another_start": {"about": "So in r²SCAN+rVV10 the whole adsorbate is at best metastable. The barrier to this wasn't calculated and may be high, and other products may lie lower.", "mesh": "This state may have a partly filled band, so it and the clean slab also had single points with a Γ-centred 3×3 mesh, with a free moment, which ended at 0.0 μB. Those raise its energy in r²SCAN+rVV10 by 0.29 eV (8% of the first value), and give the values here. A rise from filling a band belongs to this coverage, and would be smaller for a more dilute adsorbate.", "binding": "It is split into Cl4W (bonded to the surface's O and Sn) and Cl (bonded to the surface's Sn). Within the adsorbate 1 W–Cl bond opened. Within the slab 1 Sn–O bond opened.", "energy_from_the_same_zero_eV": {"r²SCAN+rVV10": -3.27, "rev-vdW-DF2": -3.23, "RPBE-D3": -3.0, "HSE06-D3": null}, "why_null": {"HSE06-D3": "It was run only on the first mesh, which is too coarse for this state."}, "the_same_on_the_first_mesh_which_is_too_coarse_eV": {"r²SCAN+rVV10": -3.56, "rev-vdW-DF2": -3.53, "RPBE-D3": -3.3, "HSE06-D3": -3.45}}, "in_r²SCAN+rVV10": {"geometry": {"about": "A bond here is a distance within 0.4 Å of the sum of two covalent radii, or 0.3 Å with H.", "binding": "Its W is bonded to 1 O of the surface; 1 of its Cl is bonded to 1 Sn of the surface.", "bonds_to_the_surface": {"adsorbate W (which had bonds to 5 Cl) to surface O (which had bonds to 2 Sn)": {"ang": [1.88], "bond_index_ICOBI": [1.04]}, "adsorbate Cl (which had bonds to 1 W) to surface Sn (which had bonds to 5 O)": {"ang": [2.56], "bond_index_ICOBI": [0.45]}}, "height_of_its_lowest_Cl_over_the_outermost_O_ang": 1.05, "its_most_changed_bonds_free_and_adsorbed_ang": {"W–Cl": [[2.225, 2.555], [2.237, 2.302], [2.309, 2.272], [2.31, 2.322]]}, "largest_move_in_the_slab_but_for_H_ang": {"O": 0.41}, "shortest_distance_to_its_periodic_images_ang": 7.39}, "parts_of_the_energy_on_the_first_mesh_eV": {"straining_the_slab": 1.84, "straining_the_adsorbate": 1.62, "joining_the_two_in_those_shapes": -6.0}, "rVV10's_term_within_the_whole_eV": -0.62, "bader_charges_e": {"net_on_the_adsorbate's_atoms": 0.25, "at_its_closest_bonds_before_and_after": {"adsorbate W (which had bonds to 5 Cl)": [2.25, 2.55], "surface O (which had bonds to 2 Sn)": [-1.22, -1.16], "adsorbate Cl (which had bonds to 1 W)": [-0.42, -0.56], "surface Sn (which had bonds to 5 O)": [2.53, 2.53]}}, "dipole_of_the_free_adsorbate_debye": 0.58, "shift_of_the_vacuum_level_on_adsorption_eV": -0.5, "moments_muB": {"free_adsorbate": 1.0, "clean_slab": 0.0, "slab_with_the_adsorbate": 1.0, "of_which_on_the_adsorbate_by_hirshfeld": 0.38, "largest_on_an_atom_of_the_slab": {"Sn": 0.03}}, "vibrations": {"about": "Harmonic and unscaled. The slab is fixed but for atoms bonded to the adsorbate (unless 6.5 or more times as heavy as their partner), so some modes are partly the slab's. The zero-point change is with all of it fixed. The adsorbed list has only modes with over 12% of their kinetic energy on the adsorbate, so it may lack the W–O stretching against the surface, in which mostly the slab's lighter atom moves. Modes against the surface are rough, and those under 100 cm⁻¹ aren't listed.", "free_per_cm": [420, 410, 390, 362, 335, 188, 169, 166, 143, 108], "adsorbed_per_cm": [395, 385, 362, 349, 304, 250, 237, 206, 203, 186, 180, 164, 148, 138, 117], "change_of_zero_point_energy_on_adsorption_eV": 0.04}, "other_relaxed_structures": [{"binding": "Its W is bonded to 1 O of the surface.", "closest_bonds": ["adsorbate W (which had bonds to 5 Cl) to surface O (which had bonds to 2 Sn), 1.91 Å"], "energy_from_the_same_zero_eV": -2.1}], "structure": {"about": "In Å, from the slab's nearest atom, with z along the outward normal.", "cell_ang": [[11.709, 0.0, 0.0], [4.018, 10.997, 0.0], [0.0, 0.0, 34.0]], "adsorbate": ["W -0.56 0.34 1.76", "Cl -2.84 0.08 1.42", "Cl -1.12 2.68 0.89", "Cl 1.58 0.95 2.24", "Cl -1.11 1.29 3.78", "Cl -0.36 -1.78 2.47"], "nearest_atoms_of_the_slab": ["O 0.00 0.00 0.00", "Sn -1.60 2.55 -1.63", "O -2.24 -2.15 -0.25", "O 2.90 1.66 -0.21", "O 0.48 2.40 -1.66", "O -0.98 4.51 -1.56", "O -2.19 0.56 -1.63", "O -3.64 2.62 -1.44", "Sn -4.23 0.71 -1.73", "Sn -1.09 -1.18 -1.51", "O -3.52 5.28 -0.18", "O -4.82 -1.23 -1.45", "Sn 1.70 0.77 -1.48", "Sn 1.03 4.37 -1.78"]}}, "orbital_levels_from_the_vacuum_eV": {"about": "A thin slab's edges differ from a thick crystal's, and may be those of either face. An empty level within 1.2 eV of the vacuum is left out.", "r²SCAN+rVV10": {"clean_slab_over_the_whole_zone": {"highest_filled": -7.83, "lowest_empty": -6.4}, "free_adsorbate": {"highest_filled": -5.87, "lowest_empty": -5.34}, "with_the_adsorbate_on_the_mesh": {"highest_filled": -6.12, "lowest_empty": -6.08, "shares_of_those_on_the_adsorbate": [0.36, 0.63]}}, "HSE06": {"clean_slab_over_the_whole_zone": {"highest_filled": -8.64, "lowest_empty": -6.22}, "free_adsorbate": {"highest_filled": -6.64, "lowest_empty": -5.09}, "with_the_adsorbate_on_the_mesh": {"highest_filled": -6.4, "lowest_empty": -6.31, "shares_of_those_on_the_adsorbate": [0.53, 0.45]}}}, "notes_on_the_results": {"doubts": ["With the adsorbate the slab has little or no gap in r²SCAN+rVV10, so the energy may depend more than usual on the cell, the mesh and the functional.", "In the product from another start the highest filled level lies on the slab, and in HSE06 is 2.0 eV above that of the clean one, when both are counted from the vacuum on the slab's far side. That is close to the clean one's gap on the relaxations' mesh (2.4 eV), given that a transfer of charge also shifts the bands. So electrons have probably gone into the slab's conduction band. That energy may then depend more than usual on the coverage and the functional, and a self-trapped state, which could be lower, wasn't searched for."]}, "runs_below": "They are those on the slab with its adsorbate, and any that ran out of memory. The references' had like inputs, and are left out with their warnings. The first steps were stopped after six on purpose, which the DFT code can call a failure.", "run_times": ["relaxations with a learned potential, and not DFT (150 atoms): 21 s on one shared H100.", "search for poses with the learned potential PET-MAD-S 1.6.0 and D3 (150 atoms): 1,935 s on 16 vCPUs (AMD EPYC).", "r²SCAN+rVV10 first steps from several poses in the DFT code, 4 runs (150 atoms): 419 to 1,713 s each on 8 vCPUs (AMD EPYC, Intel Xeon).", "r²SCAN+rVV10 relaxation, 4 runs (150 atoms): 420 to 1,538 s each on 8 vCPUs (Intel Xeon).", "run in the DFT code that needed more memory, 2 runs: 545 to 584 s each on 8 vCPUs (AMD EPYC, Intel Xeon).", "r²SCAN+rVV10 forces at displaced structures, for vibrations, in the DFT code (150 atoms): 8,679 s on 16 vCPUs (Intel Xeon).", "r²SCAN+rVV10 single point (150 atoms): 614 s on 16 vCPUs (Intel Xeon).", "r²SCAN+rVV10 single point, 2 runs (150 atoms): 363 to 1,255 s each on 8 vCPUs (AMD EPYC, Intel Xeon).", "rev-vdW-DF2 and RPBE single points, 2 runs (150 atoms): 341 to 370 s each on 8 vCPUs (AMD EPYC).", "HSE06 single point, 2 runs (150 atoms): 1,957 to 3,089 s each on 16 vCPUs (Intel Xeon).", "ωB97M-V single point (150 atoms): 3,669 s on 16 vCPUs (Intel Xeon).", "r²SCAN+rVV10 single point, 3 runs (150 atoms): 818 to 1,296 s each on 32 vCPUs (AMD EPYC, Intel Xeon).", "rev-vdW-DF2 single point, 2 runs (150 atoms): 376 to 544 s each on 32 vCPUs (AMD EPYC).", "RPBE single point, 2 runs (150 atoms): 214 to 424 s each on 32 vCPUs (AMD EPYC, Intel Xeon)."]}